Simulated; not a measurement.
{"title": "A matched pair for the selective deposition of Mo: MoO₂Cl₂, with no inhibitor, on WC(0001) and on HfO₂", "precursor": "MoO₂Cl₂ [dichlorodioxomolybdenum]", "co-reactant": "H₂ [hydrogen]", "series": ["Selective deposition: MoO₂Cl₂ [dichlorodioxomolybdenum], with no inhibitor, on two surfaces. The first is each member in turn, and the second is amorphous HfO₂ with 6.7 OH per nm²"], "method": "Plane-wave PAW DFT, on periodic slabs. Learned potentials quenched any glass and proposed the poses and paths, and r²SCAN+rVV10 refined the lowest, so it gives the structures, bond lengths and charges. The other functionals' energies are single points on those structures, with hybrids only where the slab has a gap. A lower pose or path may exist, and only a few sorts of first reaction were searched.", "known_errors": "Such calculations failed our test of whether they predict a measured selectivity. A kinetic rule, which we fixed beforehand, turned their energies into a call of growth on one surface, on the other, or with no selectivity. It was right for 22 of 50 published cases (44%), where always saying “no selectivity” is right for 25. Of the 25 selective cases it got 6 and had 3 backwards, and it called 9 of the other 25 selective. Where all the functionals agreed it was right for 19 of 38. On 24 further cases it got 11, as does that same guess. This tests the slabs, the energies and that rule together, and says nothing of any one energy's accuracy. The simpler comparisons of rates that are given here weren't tested themselves, and neither they nor the methods' agreement should be read as a forecast of whether or where a film grows. Each surface is one small, ideal patch, which is taken to stay as it is. A rate is that of the most reactive site that was found, however scarce, so a face with few such sites can seem as reactive as one with many. Steps, grain boundaries, dirt, later reactions, the precursor's decomposition in the gas and the growth of nuclei are left out, so a ratio of first steps' rates isn't a film's selectivity. This method's transition states missed our check against measurements: r²SCAN+rVV10 put 18 of 19, mostly of small molecules on silicon and metals, lower against the gas than experiments do, and was off by 0.38 eV on average (76% of their mean size, or 3.7 decades in a rate at 250 °C), and rev-vdW-DF2 by 0.30 eV (59%). A second check judged r²SCAN+rVV10's mean errors by pass marks that we fixed beforehand. Its measurements are mostly of small molecules, and its desorptions mostly of weakly bound ones, near 200 K. The 55 free-energy barriers to desorption from metals were 22% off, mostly too high, which passes, but is no better than guessing one value for all (rev-vdW-DF2 was 30% off, mostly too low, and misses). Without Au and Ag r²SCAN+rVV10's error is 32%, which would miss. The 31 on bare oxides and graphite were 18% off, which passes (rev-vdW-DF2 was 29% off, and misses). The 20 prefactors of desorption were 1.5 decades off, mostly too high, which only just passes, but is no better than guessing one value for all. The 16 free-energy barriers to a first reaction on metals were 26% off, mostly too low, which misses (rev-vdW-DF2 was 26% off, mostly too low, and misses). The 14 free-energy barriers to a layer's decomposition on metals were 51% off, mostly too high, which misses, and is no better than guessing one value for all (rev-vdW-DF2 was 50% off, and misses). The worst was four times too high, in a perfect layer that left its fragments no free site, and 3 more layers gave no value. The 10 chances that a precursor reacts at a collision were 4.2 decades off, too high in 8, which misses, and is no better than guessing one value for all (rev-vdW-DF2 was 4.0 decades off, too high in 8, and misses). About half of those references are our estimates from the dose that saturates a face, whereas the calculation is for its best site. The 12 chances that H₂ or CH₄ reacts at a collision with a metal were 1.6 decades off, too high in 12, which passes (rev-vdW-DF2 was 1.0 decades off, too high in 10, and passes). The 43 full layers' densities were 27% off, which misses. On metals the outcome was right for 42 of 43 molecules that react on heating, and 18 of 27 that leave whole, which misses. Another 5 of its slowest cases hadn't ended. No rate was checked for a precursor of Mo, Ru or Hf, on a native oxide, or for any precursor on a layer.", "definitions": "Energies are electronic ones, in eV, with no zero-point term. A binding energy, a top and a reaction energy count from the surface and the molecule apart, and are negative where they lie lower. A reaction's top is its highest saddle, or what stands in for one, and its products may lie higher still. Its barrier is that top above the whole molecule's bound state, as it's given. No barrier was searched between that state and the gas or a path's start, so the desorption barrier is taken as the binding's size. A reaction's values are those of the site where its path was followed, and its product may lie lower at another. A table of the fastest reaction's rates takes each method's own fastest at each temperature. A star marks what is bound to the surface, and ·H a molecule or ligand that has taken up a hydrogen.", "rates": {"about": "Rates are by transition-state theory, from each named method's energies on r²SCAN+rVV10's structures, with a value for each temperature. The spread is the range of the methods' logarithms. rev-vdW-DF2 and optB88-vdW are close kin, so their agreement shows little. Gases are ideal, with their translation, rigid rotation, symmetry number and spin. Calculated vibrations are r²SCAN+rVV10's harmonic ones, of the whole molecule and of the surface's light atoms that it engages. A small imaginary one counts as real, and any under 50 cm⁻¹ is raised to that. Estimated vibrations come from a rule of ours, which turns a gas's rigid motions into soft vibrations and is fitted to calculated ones, so their prefactors are only typical ones. On 919 calculated states, most of them outside that fit, it misses the free energy's thermal part by 12% on average (about 13-fold in a rate at 280 °C), and by far more with bulky ligands, so it's shifted to match a like calculated state where there is one. Where H₂ meets a precursor's fragment, the estimate for a top or an added product is instead the median of the like calculated ones, which misses those by 7% on average. Every site is taken to cover 0.2 nm², to match the calculated one, to ignore its neighbours and to trap each molecule that strikes it while it's empty. Desorption follows from that by detailed balance. “At once” marks a constant over kT/h, about 10¹³ s⁻¹, where this theory fails and no spread is given. A reaction's rate is how fast an unreacted site is converted for good, if that were its only reaction. A product can fall back until its by-product leaves, or until a further step uses it up, which is assumed to take a second. Only the time that a site spends unreacted is counted, so a rate can exceed that step's. A reaction with no barrier, whose product lies below the bound molecule, is taken straight from the gas, with no wait as that molecule, so its rate is an upper limit. An H atom that splits off an arriving molecule on a metal is assumed not to return. The rate includes the wait for a molecule, so it can't exceed the collisions, and methods that all reach that limit may still differ on the barrier. Tunnelling, other conformers and a weakly bound molecule's free gliding are left out, so the spread isn't the whole error. These are single steps on an ideal face, and not rates of growth.", "celsius": [250, 400, 550], "pressures_Pa": {"precursor": 10, "co-reactant": 100}}, "surfaces": {"WC(0001)": {"is": "bare WC(0001), ending in W", "work_function_eV": {"r²SCAN+rVV10": 5.17}}, "HfO₂": {"is": "amorphous HfO₂ with 6.7 OH per nm²", "note": "This is one patch of 1.2 nm² of one glass, whose sites differ from each other and from other patches'.", "slab's_band_edges_from_the_vacuum_eV": {"r²SCAN+rVV10": {"highest_filled": -5.69, "lowest_empty": -1.4}, "HSE06-D3(BJ)": {"highest_filled": -6.39, "lowest_empty": -1.07}}}}, "precursor_on_the_clean_surfaces": {"WC(0001)": {"cell": "0.88 nm², 84 atoms before the gas, 3×3 k-points and 540 eV", "doubts": ["Some of these results are doubtful; see the notes after them."], "whole_molecule": {"held_by": "4 bonds between its O and the face's W and 1 bond between its Cl and the face's W", "shortest_distances_Å": {"its O to the face's W": 2.0, "its Cl to the face's W": 2.55}, "its_most_stretched_bond": "Mo–O, by 23%", "bader_charge_of_the_bound_molecule_e": -1.72, "binding_energy_eV": {"r²SCAN+rVV10": -4.42, "rev-vdW-DF2": -4.07, "optB88-vdW": -4.09, "spread": "0.35 eV (8%)"}, "vibrations": "calculated", "desorption": {"log10_prefactor_per_second_at_400_C": 17.9, "log10_rate_constant_per_second": {"r²SCAN+rVV10": [-23.5, -14.3, -8.4], "rev-vdW-DF2": [-20.1, -11.6, -6.2], "optB88-vdW": [-20.3, -11.8, -6.4], "spread": [3.4, 2.7, 2.2]}}}, "fastest_reaction_by_r²SCAN+rVV10_at_400_C": {"equation": "MoO₂Cl₂ → MoO₂Cl* + Cl*", "doubts": ["Some of these results are doubtful; see the notes after them."], "sort": "scission of its Mo–Cl bond", "bader_charge_of_the_gas's_atoms_at_its_end_e": -1.72, "reaction_energy_eV": {"r²SCAN+rVV10": -5.43, "rev-vdW-DF2": -5.09, "optB88-vdW": -5.09, "spread": "0.34 eV (6%)"}, "vibrations": "calculated", "notes_on_the_results": {"doubts": ["No barrier was found on the path to its product, so its rate is an upper limit.", "Its reaction energy is that of a lower form of the product, to which no way was calculated."]}}, "log10_rate_of_the_fastest_reaction_per_site_per_second": {"r²SCAN+rVV10": [4.2, 4.2, 4.1], "rev-vdW-DF2": [4.2, 4.2, 4.1], "optB88-vdW": [4.2, 4.2, 4.1], "spread": [0.0, 0.0, 0.0]}, "other_reactions": [{"equation": "MoO₂Cl₂ → MoOCl* + O* + Cl*, in which further bonds part too", "doubts": ["Some of these results are doubtful; see the notes after them."], "r²SCAN+rVV10": {"reaction_energy_eV": -5.93}, "notes_on_the_results": {"doubts": ["Another proposed path, which might be lower, came to nothing in DFT.", "Bonds other than its own changed too, and the energies include that.", "Its reaction energy is that of a lower form of the product, to which no way was calculated."]}}], "notes_on_the_results": {"doubts": ["The bound molecule has a bond far longer than in the gas (Mo–O, by 23%), so it's only loosely called whole.", "The search for poses also met a reacted state (MoO₂Cl₂ → MoCl* + O* + O* + Cl*) at about -6.6 eV in r²SCAN+rVV10, below the bound molecule and every product on the surface that is given. No path to it is given, so the molecule may be held more firmly than these values and rates suggest.", "The single point of the bound molecule has a force of 0.11 eV/Å, where the run that made its structure had 0.03. That run had no spin, and the single point has moments."]}}, "HfO₂": {"cell": "1.19 nm², 105 atoms before the gas, 1×1 k-points and 540 eV", "doubts": ["Some of these results are doubtful; see the notes after them."], "whole_molecule": {"held_by": "2 bonds between its Mo and the face's O, 1 bond between its O and the face's Hf, 1 hydrogen bond between its Cl and the face's H and 1 hydrogen bond between its O and the face's H", "shortest_distances_Å": {"its Mo to the face's O": 2.07, "its O to the face's Hf": 2.21, "its Cl to the face's H": 2.14}, "its_most_stretched_bond": "Mo–Cl, by 9%", "bader_charge_of_the_bound_molecule_e": -0.22, "binding_energy_eV": {"r²SCAN+rVV10": -1.92, "rev-vdW-DF2": -1.5, "optB88-vdW": -1.7, "HSE06-D3(BJ)": -1.88, "ωB97M-V": -1.86, "spread": "0.42 eV (22%)"}, "vibrations": "calculated", "desorption": {"log10_prefactor_per_second_at_400_C": 18.1, "log10_rate_constant_per_second": {"r²SCAN+rVV10": [0.8, 4.7, 7.1], "rev-vdW-DF2": [4.8, 7.8, 9.7], "optB88-vdW": [3.0, 6.4, 8.5], "HSE06-D3(BJ)": [1.3, 5.0, 7.4], "ωB97M-V": [1.4, 5.1, 7.5], "spread": [4.0, 3.1, 2.6]}}}, "fastest_reaction_by_r²SCAN+rVV10_at_400_C": {"equation": "O–H* + MoO₂Cl₂ → O–MoO₂Cl* + HCl", "doubts": ["Some of these results are doubtful; see the notes after them."], "sort": "exchange of its Cl with the face's O–H", "lengths_at_its_top_Å": {"O–H, parting": 1.37, "H–Cl, forming": 1.44, "Mo–O, forming": 1.89}, "barrier_eV": {"r²SCAN+rVV10": 0.59, "rev-vdW-DF2": 0.48, "optB88-vdW": 0.54, "HSE06-D3(BJ)": 0.46, "ωB97M-V": 0.71, "spread": "0.25 eV (42%)"}, "reaction_energy_with_the_by_product_in_the_gas_eV": {"r²SCAN+rVV10": -1.02, "rev-vdW-DF2": -0.77, "optB88-vdW": -0.89, "HSE06-D3(BJ)": -1.1, "ωB97M-V": -1.01, "spread": "0.33 eV (32%)"}, "the_same_with_the_product_settled_to_a_lower_form_which_the_rates_do_not_use_eV": {"r²SCAN+rVV10": -1.22, "rev-vdW-DF2": -0.93, "optB88-vdW": -1.05, "HSE06-D3(BJ)": -1.31, "ωB97M-V": -1.21, "spread": "0.38 eV (31%)"}, "desorption_barrier_of_the_by_product_eV": {"r²SCAN+rVV10": 0.36, "rev-vdW-DF2": 0.33, "optB88-vdW": 0.36, "HSE06-D3(BJ)": 0.38, "ωB97M-V": 0.28, "spread": "0.10 eV (28%)"}, "vibrations": "calculated", "log10_prefactor_per_second_at_400_C": 12.4, "notes_on_the_results": {"doubts": ["An approximate top stands in for its transition state, so its rate is rough.", "Its top is a saddle that a separate search of ours found, and wasn't converged again here."]}}, "log10_rate_of_the_fastest_reaction_per_site_per_second": {"r²SCAN+rVV10": [4.2, 4.2, 4.1], "rev-vdW-DF2": [4.2, 4.2, 4.0], "optB88-vdW": [4.2, 4.2, 4.1], "HSE06-D3(BJ)": [4.2, 4.2, 4.1], "ωB97M-V": [4.2, 4.2, 4.1], "spread": [0.0, 0.0, 0.1]}, "other_reactions": [{"equation": "MoO₂Cl₂ → MoO₂Cl* + Cl*", "doubts": ["Some of these results are doubtful; see the notes after them."], "r²SCAN+rVV10": {"reaction_energy_eV": -1.87}, "notes_on_the_results": {"doubts": ["At 400 °C its product mostly falls back.", "One of its bonds parts where no saddle was located, so its saddle is that of another stage.", "Its saddle is very loose, or another motion's."]}}, {"equation": "O–H* + MoO₂Cl₂ → O–MoOCl₂(OH)*", "doubts": ["Some of these results are doubtful; see the notes after them."], "r²SCAN+rVV10": {"reaction_energy_eV": -1.96}, "notes_on_the_results": {"doubts": ["At 400 °C its product mostly falls back.", "Its reaction energy is that of a lower form of the product, to which no way was calculated."]}}], "notes_on_the_results": {"doubts": ["D3's coefficients for Mo switch near these structures, by a step of about 0.09 eV for each such atom, so HSE06-D3(BJ)'s values are less sure."]}}}, "co_reactant_on_the_clean_surface": {"WC(0001)": {"cell": "0.88 nm², 84 atoms before the gas, 3×3 k-points and 510 eV", "whole_molecule": {"held_by": "2 bonds between its H and the face's W", "shortest_distances_Å": {"its H to the face's W": 1.9}, "its_most_stretched_bond": "H–H, by 14%", "bader_charge_of_the_bound_molecule_e": -0.13, "binding_energy_eV": {"r²SCAN+rVV10": -0.54, "rev-vdW-DF2": -0.45, "optB88-vdW": -0.41, "spread": "0.13 eV (24%)"}, "vibrations": "calculated", "desorption": {"log10_prefactor_per_second_at_400_C": 14.4, "log10_rate_constant_per_second": {"r²SCAN+rVV10": [10.2, 11.1, 11.7], "rev-vdW-DF2": [11.0, 11.7, 12.2], "optB88-vdW": [11.4, 12.1, 12.5], "spread": [1.2, 1.0, 0.8]}}}, "fastest_reaction_by_r²SCAN+rVV10_at_400_C": {"equation": "H₂ → H* + H*", "doubts": ["Some of these results are doubtful; see the notes after them."], "sort": "scission of its H–H bond", "lengths_at_its_top_Å": {"H–H, parting": 1.17}, "bader_charge_of_the_gas's_atoms_at_its_end_e": -1.15, "barrier_eV": {"r²SCAN+rVV10": 0.18, "rev-vdW-DF2": 0.19, "optB88-vdW": 0.21, "spread": "0.03 eV (17%)"}, "top_eV": {"r²SCAN+rVV10": -0.35, "rev-vdW-DF2": -0.26, "optB88-vdW": -0.2, "spread": "0.15 eV (43%)"}, "reaction_energy_eV": {"r²SCAN+rVV10": -2.3, "rev-vdW-DF2": -2.0, "optB88-vdW": -1.91, "spread": "0.39 eV (17%)"}, "vibrations": "calculated", "log10_prefactor_per_second_at_400_C": 12.7, "notes_on_the_results": {"doubts": ["Its reaction energy is that of a lower form of the product, to which no way was calculated."]}}, "log10_rate_of_the_fastest_reaction_per_site_per_second": {"r²SCAN+rVV10": [6.2, 6.1, 5.9], "rev-vdW-DF2": [6.1, 5.9, 5.6], "optB88-vdW": [5.9, 5.6, 5.3], "spread": [0.3, 0.5, 0.6]}}}, "co_reactant_on_what_the_precursor_leaves_at_250_C": {"HfO₂": {"the_fragment": "It's the product of O–H* + MoO₂Cl₂ → O–MoO₂Cl* + HCl. The fragment is taken as given. By r²SCAN+rVV10 at 250 °C and 10 Pa it forms at 10^4.2 s⁻¹ for each site. That first reaction has doubts of its own. An atom that is called the face's may be the fragment's.", "cell": "1.19 nm², 108 atoms before the gas, 1×1 k-points and 540 eV", "doubts": ["Some of these results are doubtful; see the notes after them."], "whole_molecule": {"held_by": "no bond or hydrogen bond, going by distances", "shortest_distances_Å": {"its H to the face's Hf": 3.26}, "bader_charge_of_the_bound_molecule_e": 0.0, "binding_energy_eV": {"r²SCAN+rVV10": -0.11, "rev-vdW-DF2": -0.09, "optB88-vdW": -0.12, "HSE06-D3(BJ)": -0.13, "ωB97M-V": -0.13, "spread": "0.04 eV (36%)"}, "vibrations": "calculated", "desorption": {"log10_prefactor_per_second_at_400_C": 12.9, "log10_rate_constant_per_second": {"r²SCAN+rVV10": [12.9, 12.9, 12.9], "rev-vdW-DF2": ["at once", 13.1, 13.0], "optB88-vdW": [12.8, 12.9, 12.8], "HSE06-D3(BJ)": [12.7, 12.8, 12.8], "ωB97M-V": [12.7, 12.8, 12.8], "spread": [null, 0.3, 0.2]}}}, "fastest_reaction_by_r²SCAN+rVV10_at_400_C": {"equation": "MoO₂Cl* + H₂ → MoHO₂* + HCl", "sort": "transfer of its hydrogen to the fragment's Cl", "lengths_at_its_top_Å": {"H–H, parting": 0.98, "H–Cl, forming": 1.57, "Mo–H, forming": 1.86}, "barrier_eV": {"r²SCAN+rVV10": 1.25, "rev-vdW-DF2": 1.19, "optB88-vdW": 1.25, "HSE06-D3(BJ)": 1.26, "ωB97M-V": 1.45, "spread": "0.26 eV (21%)"}, "top_eV": {"r²SCAN+rVV10": 1.14, "rev-vdW-DF2": 1.1, "optB88-vdW": 1.13, "HSE06-D3(BJ)": 1.13, "ωB97M-V": 1.32, "spread": "0.22 eV (19%)"}, "reaction_energy_with_the_by_product_in_the_gas_eV": {"r²SCAN+rVV10": 1.45, "rev-vdW-DF2": 1.33, "optB88-vdW": 1.4, "HSE06-D3(BJ)": 1.32, "ωB97M-V": 1.21, "spread": "0.24 eV (17%)"}, "desorption_barrier_of_the_by_product_eV": {"r²SCAN+rVV10": 0.41, "rev-vdW-DF2": 0.37, "optB88-vdW": 0.4, "HSE06-D3(BJ)": 0.39, "ωB97M-V": 0.15, "spread": "0.26 eV (63%)"}, "vibrations": "calculated", "log10_prefactor_per_second_at_400_C": 10.5}, "log10_rate_of_the_fastest_reaction_per_site_per_second": {"r²SCAN+rVV10": [-7.9, -5.2, -3.6], "rev-vdW-DF2": [-7.3, -4.9, -3.4], "optB88-vdW": [-7.6, -5.1, -3.5], "HSE06-D3(BJ)": [-7.6, -5.1, -3.5], "ωB97M-V": [-9.5, -6.6, -4.7], "spread": [2.2, 1.7, 1.3]}, "other_reactions": [{"equation": "MoO₂Cl* + H₂ → MoHOCl(OH)*", "r²SCAN+rVV10": {"top_eV": 1.35, "reaction_energy_eV": 0.51}, "notes_on_the_results": {"doubts": ["At 400 °C its product mostly falls back."]}}], "notes_on_the_results": {"doubts": ["D3's coefficients for Mo switch near these structures, by a step of about 0.09 eV for each such atom, so HSE06-D3(BJ)'s values are less sure."]}}}, "comparison": {"about": "These are calculated steps on ideal slabs, and no forecast of whether or where a film grows, even where the methods agree. A rule that we built on such steps called 22 of 50 published cases of selective deposition rightly (44%), where always saying “no selectivity” gets 25. What follows comes from the same states as the rates above. The precursor's uptake is how often an empty site gains it for at least a second. Where the bound molecule stays that long, every collision is assumed to count, less any that a calculated saddle before that state turns back. Otherwise it's the collisions times the chance of its likeliest reaction that leaves its central atom there. It has a range where a product can fall back or carry that atom off, or where the whole molecule, if it ignored its neighbours, would fill most sites but leaves within a second, as the further step that uses that state up takes a second or no time. Where r²SCAN+rVV10 has a by-product leave within that second, its calculated exit is the further step, and gives no range.", "log10_of_the_precursor's_uptake_on_WC(0001)_over_that_on_HfO₂": {"r²SCAN+rVV10": [0.0, 0.0, 0.0], "rev-vdW-DF2": [0.0, 0.0, 0.1], "optB88-vdW": [0.0, 0.0, 0.0], "spread": [0.0, 0.0, 0.1]}, "at_400_C": "By r²SCAN+rVV10, on WC(0001) the precursor binds by 4.4 eV and stays, and is assumed to be taken up at every collision, which is an upper limit, as any barrier on its way in is left out. On WC(0001) its bound state already has a bond far longer than in the gas, and so is partly reacted. On HfO₂ the precursor is taken up by reacting (O–H* + MoO₂Cl₂ → O–MoO₂Cl* + HCl), at very roughly 10^4 s⁻¹. On HfO₂ the top is approximate, so the rate is rough. Its calculated uptake is within tenfold on the two by all 3 methods. It's over 1 s⁻¹ on both by all 3 methods."}}